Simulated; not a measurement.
{"material": "amorphous La₀.₉Sc₀.₁O₁.₅ on Ga₂AsP", "family": "amorphous insulators on silicon, germanium and other cubic channels", "design": {"channel": "Ga2AsP", "host": "La", "guest": "Sc", "share": 0.1, "nitrogen": 0}, "what": "one cell of amorphous La₀.₉Sc₀.₁O₁.₅", "formula": "La34Sc4O57", "method": "Quenched from the melt with the learned potential PET-MAD, which also gave the vibrations, and relaxed with its cell in r²SCAN (our DFT code). The gap with vibrations is from one snapshot, so its difference from the gap at rest is noisy. A gap is at Γ. It passes over one filled level for every 20 anions, and up to as many empty ones that are spread over fewer than ten atoms. The optical permittivity is from r²SCAN in VASP.", "check_against_measurements": {"summary": "This method failed its check, against internal photoemission from one group on 12 channels and photoemission from seven groups on silicon. Between channels, a change in the insulator's conduction edge over the channel's valence edge was 0.68 eV off (root mean square), where 0.5 was allowed and predicting no change gives 0.70. A change of insulator was 0.69 eV off for electrons, against 0.64, and 0.87 for holes, against 0.92. Without silica, both were about twice as far off as predicting no change. Against internal photoemission, the conduction edges of insulators other than silica lay 0.5 eV too low on silicon, on average, and 0.5 eV too high on germanium. Barriers for holes were 0.7 eV too high on average, and Al₂O₃'s and HfO₂'s on silicon 0.9 to 2.3 eV too high. Nine of the alloy channels weren't compared, SiGe among them. The channel's gap, which the barrier for electrons subtracts, is unchecked, as are the density, the permittivity and the bonds.", "properties": {}}, "caveats": ["By our own rule, a cell is partly crystallised if its cations' strongest Bragg peak is over half a perfect crystal's. Glassy ones have 0.15 to 0.4 of it, and some lie between.", "The hybrid's gaps of these glasses can miss those of real films by about 2 eV either way. Silica's is 9.9 eV against a measured 8.9 (Afanas'ev and Stesmans, 2000)."], "quench_ps": 13.8, "partly_crystallised": true, "density_g_cm3": 5.843, "optical_permittivity_zz": 4.145, "gap_ev": {"r2scan": 3.772, "hse06": 4.759, "dielectric_dependent_pbe0": 5.421, "dielectric_dependent_pbe0_with_vibrations": 5.131}, "cations": {"La": {"anions_around": 6.206, "median_bond_angstrom": 2.45}, "Sc": {"anions_around": 5.25, "median_bond_angstrom": 2.073}}, "largest_force_left_ev_angstrom": 0.02, "structure_from_learned_potential": {"lattice_angstrom": [[11.831, 0.0, 0.0], [0.0, 11.831, 0.0], [0.0, 0.0, 11.831]], "sites_fractional": [["O", 0.9585, 0.7638, 0.9126], ["La", 0.8565, 0.1934, 0.6843], ["O", 0.0004, 0.9535, 0.0917], ["O", 0.945, 0.8971, 0.4583], ["La", 0.1534, 0.182, 0.8682], ["O", 0.5538, 0.0823, 0.0519], ["O", 0.1393, 0.5857, 0.9044], ["O", 0.6478, 0.1731, 0.3493], ["O", 0.2382, 0.1037, 0.4976], ["O", 0.8507, 0.3862, 0.6909], ["O", 0.6738, 0.2335, 0.7929], ["O", 0.9063, 0.1721, 0.8906], ["O", 0.7831, 0.6326, 0.7112], ["La", 0.5037, 0.7898, 0.0295], ["La", 0.716, 0.1276, 0.9555], ["La", 0.0053, 0.1076, 0.2083], ["O", 0.5053, 0.7707, 0.5777], ["La", 0.2635, 0.584, 0.1948], ["O", 0.9656, 0.1537, 0.4999], ["O", 0.5851, 0.4644, 0.6832], ["La", 0.3782, 0.8987, 0.5002], ["La", 0.9227, 0.3412, 0.0308], ["La", 0.386, 0.9777, 0.8085], ["Sc", 0.1864, 0.3118, 0.1555], ["O", 0.3588, 0.1801, 0.852], ["Sc", 0.8329, 0.893, 0.1257], ["O", 0.3184, 0.6089, 0.7305], ["O", 0.8102, 0.8908, 0.7289], ["O", 0.0848, 0.2212, 0.0565], ["O", 0.1783, 0.9901, 0.904], ["La", 0.7247, 0.3341, 0.2634], ["La", 0.6391, 0.9178, 0.6368], ["O", 0.1025, 0.6135, 0.3455], ["La", 0.7398, 0.5002, 0.5434], ["O", 0.8974, 0.5009, 0.9167], ["O", 0.0777, 0.4566, 0.1499], ["La", 0.7592, 0.7542, 0.8693], ["La", 0.2294, 0.9208, 0.0884], ["O", 0.0707, 0.6526, 0.6573], ["O", 0.427, 0.063, 0.371], ["O", 0.4441, 0.626, 0.1203], ["O", 0.203, 0.8066, 0.4613], ["La", 0.1018, 0.9768, 0.5649], ["La", 0.9082, 0.7579, 0.607], ["O", 0.8121, 0.0312, 0.2193], ["O", 0.7488, 0.5229, 0.165], ["La", 0.5737, 0.4934, 0.0682], ["La", 0.2102, 0.609, 0.5155], ["La", 0.4641, 0.3989, 0.3787], ["O", 0.4833, 0.0419, 0.6354], ["O", 0.5207, 0.3485, 0.1955], ["La", 0.9702, 0.9604, 0.8764], ["O", 0.0645, 0.1331, 0.7044], ["La", 0.5074, 0.6513, 0.7267], ["La", 0.4986, 0.2731, 0.7241], ["O", 0.9106, 0.283, 0.2164], ["La", 0.0573, 0.7998, 0.3141], ["O", 0.7876, 0.9368, 0.9688], ["La", 0.2921, 0.4705, 0.8765], ["La", 0.132, 0.2558, 0.5543], ["O", 0.1639, 0.3616, 0.7728], ["O", 0.411, 0.8958, 0.1623], ["La", 0.0005, 0.6346, 0.0476], ["O", 0.6676, 0.8268, 0.1622], ["La", 0.4371, 0.2378, 0.0457], ["Sc", 0.5519, 0.1259, 0.4826], ["La", 0.7148, 0.4389, 0.8342], ["La", 0.1799, 0.7596, 0.7998], ["La", 0.5687, 0.9979, 0.2376], ["O", 0.1602, 0.9954, 0.2803], ["O", 0.1573, 0.2676, 0.3237], ["O", 0.2948, 0.1707, 0.1605], ["O", 0.7251, 0.3156, 0.0263], ["La", 0.7276, 0.6703, 0.2858], ["O", 0.6162, 0.6173, 0.9122], ["O", 0.4825, 0.2743, 0.5291], ["La", 0.0074, 0.4324, 0.3453], ["O", 0.5635, 0.8418, 0.8167], ["O", 0.3263, 0.5295, 0.3713], ["O", 0.6208, 0.5024, 0.3803], ["O", 0.336, 0.8222, 0.9314], ["La", 0.013, 0.4936, 0.7471], ["O", 0.8962, 0.7457, 0.1948], ["O", 0.158, 0.7422, 0.1401], ["O", 0.2826, 0.8954, 0.6743], ["O", 0.093, 0.4438, 0.5308], ["Sc", 0.2687, 0.1174, 0.3277], ["O", 0.6262, 0.9506, 0.4345], ["O", 0.7106, 0.1104, 0.5795], ["La", 0.8105, 0.0501, 0.4199], ["O", 0.8255, 0.6557, 0.4534], ["O", 0.8344, 0.3936, 0.4146], ["O", 0.2992, 0.4069, 0.0723], ["O", 0.4884, 0.3917, 0.904], ["O", 0.0431, 0.8752, 0.7133]]}, "structure_after_r2scan": {"lattice_angstrom": [[11.926, 0.064, -0.271], [0.064, 12.129, -0.138], [-0.271, -0.138, 11.431]], "sites_fractional": [["O", 0.919, 0.7884, 0.9592], ["La", 0.839, 0.2107, 0.6761], ["O", 0.0075, 0.9707, 0.089], ["O", 0.9602, 0.8826, 0.4748], ["La", 0.176, 0.1918, 0.8714], ["O", 0.5914, 0.1312, 0.1002], ["O", 0.1328, 0.59, 0.911], ["O", 0.6474, 0.1228, 0.3592], ["O", 0.2445, 0.1, 0.5092], ["O", 0.8408, 0.4005, 0.6903], ["O", 0.6583, 0.2564, 0.7706], ["O", 0.8791, 0.1823, 0.8797], ["O", 0.7268, 0.666, 0.692], ["La", 0.4868, 0.7577, 0.025], ["La", 0.6995, 0.1417, 0.937], ["La", 0.0132, 0.1132, 0.2327], ["O", 0.4923, 0.7693, 0.5658], ["La", 0.2476, 0.5701, 0.1915], ["O", 0.9758, 0.1352, 0.4639], ["O", 0.5575, 0.4768, 0.619], ["La", 0.3607, 0.8918, 0.4983], ["La", 0.9265, 0.3431, 0.0334], ["La", 0.3925, 0.974, 0.8128], ["Sc", 0.1871, 0.304, 0.1658], ["O", 0.3837, 0.1718, 0.8607], ["Sc", 0.8512, 0.9041, 0.1126], ["O", 0.315, 0.6104, 0.7194], ["O", 0.8087, 0.8924, 0.7329], ["O", 0.0873, 0.2188, 0.0561], ["O", 0.1843, 0.0065, 0.9039], ["La", 0.7183, 0.2562, 0.2502], ["La", 0.6387, 0.8971, 0.6265], ["O", 0.0953, 0.6104, 0.3344], ["La", 0.7413, 0.5063, 0.5432], ["O", 0.8954, 0.5014, 0.9162], ["O", 0.0782, 0.4446, 0.1563], ["La", 0.7374, 0.7743, 0.8825], ["La", 0.2268, 0.9194, 0.0847], ["O", 0.057, 0.6399, 0.6647], ["O", 0.4387, 0.0327, 0.3778], ["O", 0.4149, 0.5948, 0.0818], ["O", 0.203, 0.7799, 0.4783], ["La", 0.1031, 0.9848, 0.5864], ["La", 0.9066, 0.7561, 0.616], ["O", 0.8261, 0.0334, 0.2266], ["O", 0.8269, 0.544, 0.1752], ["La", 0.6262, 0.5123, 0.1275], ["La", 0.1961, 0.5874, 0.5144], ["La", 0.4924, 0.4343, 0.4013], ["O", 0.4866, 0.0237, 0.6313], ["O", 0.5446, 0.3623, 0.2145], ["La", 0.9618, 0.9783, 0.8767], ["O", 0.0518, 0.145, 0.7062], ["La", 0.507, 0.6478, 0.7075], ["La", 0.4728, 0.2877, 0.7174], ["O", 0.9081, 0.2809, 0.2172], ["La", 0.0755, 0.8029, 0.3199], ["O", 0.779, 0.9724, 0.965], ["La", 0.3103, 0.4968, 0.8986], ["La", 0.122, 0.2543, 0.5294], ["O", 0.1917, 0.3666, 0.7786], ["O", 0.4184, 0.8993, 0.1414], ["La", 0.981, 0.6375, 0.0588], ["O", 0.6733, 0.8193, 0.1277], ["La", 0.4446, 0.2599, 0.0591], ["Sc", 0.5449, 0.12, 0.4932], ["La", 0.7036, 0.4474, 0.8443], ["La", 0.1851, 0.7528, 0.7919], ["La", 0.5754, 0.9813, 0.2267], ["O", 0.1834, 0.9868, 0.2867], ["O", 0.1602, 0.2399, 0.3269], ["O", 0.3153, 0.178, 0.1722], ["O", 0.7215, 0.3379, 0.0244], ["La", 0.7468, 0.7165, 0.3056], ["O", 0.6253, 0.6124, 0.9305], ["O", 0.4746, 0.2664, 0.5084], ["La", 0.9525, 0.4672, 0.3302], ["O", 0.5539, 0.8412, 0.8211], ["O", 0.3219, 0.5106, 0.3731], ["O", 0.6128, 0.5718, 0.323], ["O", 0.3282, 0.8157, 0.9228], ["La", 0.0269, 0.482, 0.7568], ["O", 0.9064, 0.7749, 0.2106], ["O", 0.1635, 0.7423, 0.1415], ["O", 0.2741, 0.9026, 0.6787], ["O", 0.0662, 0.4353, 0.5205], ["Sc", 0.2862, 0.1111, 0.3355], ["O", 0.6869, 0.8734, 0.4186], ["O", 0.7084, 0.0877, 0.5847], ["La", 0.8172, 0.0179, 0.4296], ["O", 0.8574, 0.625, 0.4516], ["O", 0.7716, 0.3754, 0.4041], ["O", 0.2897, 0.3876, 0.0668], ["O", 0.486, 0.4017, 0.8806], ["O", 0.0393, 0.8698, 0.7268]]}, "run_times": ["r²SCAN and HSE06 on the channel's crystal in our DFT code (8 atoms): 49 s on 16 vCPUs (AMD EPYC).", "melt, quench and vibrations of the glass with PET-MAD, 6 runs (95 atoms): 1,626 to 1,825 s each on 4 vCPUs (AMD EPYC).", "r²SCAN relaxation of the glass in our DFT code, 6 runs (95 atoms): 167 to 710 s each on 16 vCPUs (AMD EPYC, Intel Xeon).", "levels of the glass in our DFT code, once with HSE06 and twice with dielectric-dependent PBE0, 6 runs (95 atoms): 281 to 521 s each on 16 vCPUs (AMD EPYC).", "melt and quench of the insulator on the channel with PET-MAD, 10 runs (210 atoms): 858 to 1,467 s each on 16 vCPUs (AMD EPYC).", "r²SCAN relaxation of the stack in our DFT code, 10 runs (210 atoms): 253 to 633 s each on 16 vCPUs (AMD EPYC, Intel Xeon)."]}